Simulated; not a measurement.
{"film": "amorphous In–Ga–Sn oxide (In:Ga:Sn = 4:1:1)", "defect": "an oxygen vacancy", "series": "Oxygen vacancies in amorphous In–Ga–Sn oxide (In:Ga:Sn = 4:1:1), from site to site", "method": "Plane-wave PAW DFT in our DFT code, at the one k-point (¼, ¼, ¼) and at the film's own fixed lattice. r²SCAN found the structures, with the middle of a smooth cutoff at 330 eV in the searches and then at 540 eV. HSE06, DD-PBE0 and HISS are single points at those structures, at 510 eV. DD-PBE0 has 1/ε∞ = 0.254 of exact exchange, by the film's calculated ε∞, and HISS is a double range-separated hybrid. An even number of electrons was relaxed without spin, and then tested for a lower magnetic state in r²SCAN, but in the hybrids only at saddles with a narrow gap. \"HSE06, relaxed\" is no single point, but has each structure converged again in HSE06. At each charge DFT relaxed starting structures about the site, and for a full shell that stayed there a learned potential proposed more. The lowest form at the site was taken, which needn't be the lowest in the cell. Where hops were searched, it then settled, step by step, into any lower minimum that it reaches with its electrons kept, either over less than 0.2 eV or, if that minimum is no hop away, by a way no higher than its lowest hop. Values are for the settled form unless they say otherwise. A vacancy lies at that O site of the perfect film which is left over when all O are matched to those by the least movement, so it can move while trapped electrons stay on some of the same metals. An ionised one often settles at another site, and its main level then includes that move. Annealing, which wasn't done, would let an ionised one find lower sites and the glass close up further about it, and so raise its levels. Where no other start held two electrons, some moved metals or an O by 1 to 3 Å to make room for them, and how fast such a form arises is unknown. A formation energy has the Fermi level at the conduction edge, counts O from ½O₂ and H from ½H₂ at rest, and has Kumagai and Oba's correction for a charge's images. A level (q/q′) is the Fermi level at which those charges tie. Levels are counted from the same method's conduction edge in the perfect cell, with its atoms at rest, so a negative one is in the gap and a positive one in the band. That edge is at Γ, from a 2×2×2 mesh. Electrons that spread over more than a quarter of the atoms are the band's, and give no value. Atoms' shares and charges, lengths and harmonic wavenumbers are r²SCAN's. A free energy adds the ideal gas and three modes for each atom that comes or goes, and no other change in the film's vibrations or edges. To see whether the glass itself had relaxed, each full shell's form was undone, with any missing O put back in the best of up to 25 holes. A form one hop away wasn't, and may include such a gain. It's the end of one of the lowest few hops, and others may end lower. A metal counts as bonded to O and to H within 2.65 and 2.45 Å for In, 2.35 and 2.2 Å for Ga and 2.6 and 2.35 Å for Sn. A bond to O is broken or made if it passes that by 0.15 Å on both sides. Coordinates are in Å from the O, the vacant site, the H or the middle of two H.", "film's_making": "The film is modelled by 6 cubic and periodic cells of 155 atoms, with no surface and no hydrogen of their own. They're fully oxidised (In at +3, Ga at +3, Sn at +4), so no cation dopes them, and they have no carriers. A learned potential cooled each from a melt, at 30 K/ps from 1,900 to 700 K, at no pressure. Its cations began mixed at random, and cells so small can't show whether they would separate. r²SCAN relaxed the cells to zero pressure, though a cube keeps a shear stress, mostly of 1 to 2 GPa, and aged them: it put a vacancy (neutral, and +2) or a proton at each O, or a hydride beside each metal atom, relaxed, undid that and relaxed again, and kept forms that were over 0.04 eV lower with no O–O or metal–metal bond. A wider search can still find lower ones. A sputtered or ALD film isn't made so, and its structure may differ.", "known_errors": "A random sample of defects was repeated, across some tens of amorphous oxides of In or Sn with various other cations. At the same structures, 34 r²SCAN levels differed in VASP by 0.03 eV, and 70 formation energies by 0.05 (root mean squares; 2 and 4% of the gap). From each method's conduction edge, 136 levels lay on average 0.53 eV higher in r²SCAN than in the RPA with G₀W₀'s edge, and 0.38 higher in HSE06 (20 and 14% of G₀W₀'s gap). DD-PBE0's and HISS's differed from the RPA's by 2 and 4% of it (root mean squares), though their gaps are 19 and 23% wider. None of those was a one-electron level, or that of a hydroxyl's own search. The following tests are of the same methods in amorphous In–Ga–Zn oxides, and not in this film. At 34 sites r²SCAN's search was repeated with twice the effort and another seed. Of their 60 forms, 49 kept their energy within 0.05 eV. Seven came out lower, by up to 0.4 eV (about 30% of r²SCAN's gap), and four higher, by up to 0.75. Forms in five compositions were relaxed again in cells eight times as large, in r²SCAN at the lower cutoff and with no new search. Some bare vacancies then gave their electrons to the band, and fell by 0.4 to 1.5 eV (30% of r²SCAN's gap or more), so the small cell can hold forms that a film wouldn't. They were all three neutral ones whose filled level lay within 0.3 eV of the conduction edge, three of 13 from there to 0.7, and seven of nine at +1 within 0.6, but none of 13 deeper forms. With electrons kept at the defect, 39 levels moved by 0.05 eV (root mean square; 4% of that gap), and 81 formation energies by 0.06, but 20 others, in which more than five atoms move over 0.5 Å, by 0.18 (15%). Where the ionised vacancy barely stays at its site, how far it settles depends on the search. ", "lab_check": "Nothing that this method gives for defects in this film has been checked against measurements. Against six measured amorphous oxides with Sn or Mg, HSE06's gaps were on average 31% too narrow, and HISS's and DD-PBE0's 12 and 15% off (root mean squares). What follows is of the same method in oxides of In, Ga and Zn alone. We found no measured thermodynamic level or formation energy of this defect in an amorphous film, so those and their trends with composition are unchecked. In crystalline ZnO, each method makes the vacancy deep, with no stable +1 charge, as is observed. Its filled level's depth there was 32% (1.0 eV) less than its absorption peak's energy in HSE06, which misses our bar of 0.8 eV, and 9 to 11% less in DD-PBE0 and HISS. With no bar set, 53 neutral vacancies' filled levels in amorphous InGaZnO₄ were compared with the mean optical depths of states in two sorts of transistor, which were put down to vacancies only by comparison with DFT. On average HSE06's were 17 and 31% too shallow, DD-PBE0's 36 and 13% too deep, and HISS's within 15%. HSE06's gap of amorphous InGaZnO₄ is 21% under measured ones, and DD-PBE0's and HISS's are 8 to 9% over.", "cell": {"atoms": "In40 Ga10 Sn10 O95", "side_Å": 12.67, "film's_density_g/cm³": 6.61}, "site": "cell 4, site 99 (In3), an O that was chosen at random, apart from its cell's others", "that_O_in_the_perfect_film": {"its_metals_(and_how_many_O_each_has)": "In at 2.06 Å (5 O), In at 2.07 Å (5 O), In at 2.11 Å (5 O)", "Bader_charge_e": -1.26, "electron's_potential_energy_over_the_mean_at_O_eV": 0.53, "atoms_within_3.5_Å_xyz": "O 0.00 0.00 0.00; In 0.96 0.32 1.79; In -0.76 1.66 -0.99; In -1.81 -1.07 0.08; O 0.87 2.63 0.01; O -2.57 0.47 -1.18; O -0.95 -2.59 1.28; O -0.79 0.10 3.03; O 1.77 -1.68 1.98; O -1.12 -1.31 -2.88; O 0.27 -3.03 -1.50; O 2.58 1.28 -1.81; O -3.12 -0.27 1.48"}, "cell's_gap_eV": {"r²SCAN": 1.07, "HSE06": 2.01, "DD-PBE0": 2.74, "HISS": 2.92, "HSE06, relaxed": 2.08}, "calculated_static_permittivity_in_the_correction": 15.8, "charges": [{"charge": "+2", "starting_structures": "29, of which 4 went to another place or bonding", "film's_change": {"furthest_move": "O by 1.09 Å", "move_over_0.5_Å": "5 O and 2 In", "bonds_broken": "1 In–O", "bonds_made": "5 In–O and 1 Sn–O"}, "atoms_within_3.5_Å_xyz": "O -1.54 0.28 -1.39; In -1.84 -1.08 0.11; In 1.06 0.49 1.86; O 0.76 2.09 0.30; In -0.71 2.18 -1.29; O -0.92 -2.47 1.30; O 1.69 -1.57 1.85; O -0.79 0.21 2.88; O 0.13 -2.73 -1.48; O -3.08 0.03 1.25; O 2.59 1.25 -1.78", "formation_energy_eV": {"r²SCAN": 1.83, "HSE06": 2.06, "DD-PBE0": 2.72, "HISS": 3.28, "HSE06, relaxed": 2.17}, "of_which_the_images'_correction_in_r²SCAN_eV": 0.33, "a_lower_form_one_hop_away": {"hop": "the vacancy moves", "barrier_in_r²SCAN_eV": 0.36, "formation_energy_eV": {"r²SCAN": 0.98, "HSE06": 1.18, "DD-PBE0": 1.84, "HISS": 2.34}}}, {"charge": "+1", "starting_structures": "3, of which 3 gave electrons to the conduction band", "no_form": "r²SCAN found none here, and the hybrids weren't tried."}, {"charge": "0", "starting_structures": "28, of which 13 gave electrons to the conduction band", "trapped_electrons": {"of_the_highest_filled_level": "In with 4 O has 19% (and gains 0.56 e), In with 4 O has 12% (and gains 0.38 e), In with 4 O has 6% (and gains 0.22 e)", "closest_of_those_metals": "In–In at 3.05 Å, against 3.12 in the perfect film"}, "film's_change": {"furthest_move": "In by 0.26 Å"}, "atoms_within_3.5_Å_xyz": "In 0.80 0.36 1.61; In -0.74 1.55 -0.90; In -1.85 -1.09 0.15; O 0.91 2.53 0.04; O -2.51 0.40 -1.16; O -0.94 -2.56 1.27; O 1.69 -1.64 1.92; O -0.83 0.08 3.05; O -1.09 -1.33 -2.87; O 0.29 -3.01 -1.48; O 2.57 1.24 -1.80", "trapped_electrons'_Kohn–Sham_level_eV": {"r²SCAN": -0.21, "HSE06": -0.62, "DD-PBE0": -1.28, "HISS": -1.03, "HSE06, relaxed": -0.87}, "formation_energy_eV": {"r²SCAN": 3.45, "HSE06": 3.29, "DD-PBE0": 3.32, "HISS": 3.78, "HSE06, relaxed": 3.27}}], "level_(+2/0)_from_the_conduction_edge_eV": {"r²SCAN": 0.81, "HSE06": 0.61, "DD-PBE0": 0.3, "HISS": 0.25, "HSE06, relaxed": 0.55}, "that_level_with_the_lower_forms_one_hop_away_eV": {"r²SCAN": 1.24, "HSE06": 1.05, "DD-PBE0": 0.74, "HISS": 0.72}, "stable_charge_at_the_conduction_edge,_before_any_hop": {"r²SCAN": "+2", "HSE06": "+2", "DD-PBE0": "+2", "HISS": "+2", "HSE06, relaxed": "+2"}, "those_methods_agree_on_it": true, "notes": ["At charge 0, in r²SCAN, the highest filled level lies over the conduction edge or within 0.3 eV of it, so in a larger cell the band may take its electrons.", "At charge 0, r²SCAN's search found a way under 0.2 eV high on which it gives electrons to the conduction band."], "note_on_the_runs": "A run of rough relaxations has up to four, with the time of all and the steps of the longest.", "run_times": ["rough r²SCAN relaxations of a search, in our DFT code, 28 runs (154 to 155 atoms): 83 to 1,378 s each on 4 vCPUs (AMD EPYC, Intel Xeon).", "relaxations with a learned potential, and not DFT, 2 runs (154 atoms): 6 s each on one shared H100.", "r²SCAN relaxation and single point, in our DFT code, 3 runs (154 to 155 atoms): 181 to 649 s each on 8 vCPUs (AMD EPYC, Intel Xeon).", "single points in HSE06, DD-PBE0, HISS, with the search for lower states, in our DFT code, 3 runs (154 to 155 atoms): 37 to 50 s each on one H100.", "HSE06 relaxation and single point, in our DFT code, 3 runs (154 to 155 atoms): 23 to 25 s each on one H100.", "the molecule O₂ in each method, in our DFT code (2 atoms): 59 s on one H200.", "r²SCAN force constants by finite differences, in our DFT code (155 atoms): 427 s on 8 vCPUs (Intel Xeon).", "single points in r²SCAN, HSE06, DD-PBE0, HISS, with the search for lower states, in our DFT code (155 atoms): 105 s on one H100.", "single points in HSE06, with the search for lower states, in our DFT code (155 atoms): 33 s on one H100."]}